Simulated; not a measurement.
{"formula": "ScHfRh", "space_group": "P4/nmm", "property": "magnetic moments under pressure", "method": {"name": "r²SCAN, from cells of slightly less and more volume with the shape and atoms relaxed, at 0 K", "program": "dft", "known_error": "In our tests of r²SCAN on three strongly magnetic metals, the net moment's fall with pressure was within 12% of the measured one in two of them, but three times too small in YFe₂, and in 29 crystals whose d ln m/d ln V was 1 or more, another meta-GGA found no magnetic order in half, and typically differed by a factor of two in the rest."}, "notes": ["The values leave out spin–orbit coupling.", "The remaining notes are on the crystal's structure and ground state.", "r²SCAN can give a metal moments that are too large, or that the real one lacks, and can choose the wrong order."], "structure": {"origin_choice": 2, "cell": {"a": 3.251, "c": 10.724}, "sites": [["Sc", "2c", 0.25, 0.25, 0.1053], ["Hf", "2c", 0.25, 0.25, 0.4053], ["Rh", "2c", 0.25, 0.25, 0.7456]], "relaxed_in": "r²SCAN", "starting_structure": "a calculated one from the Alexandria database"}, "values": {"log_moment_slope_with_log_volume": 0.95, "hydrostatic_bulk_modulus_GPa": 116}, "ground_state": {"method": "r²SCAN", "program": "dft", "energy_above_hull_meV_per_atom": 61, "magnetic_order": "ferromagnetic"}, "notes_on_the_results": {"notes": ["With 2% less and more volume (steps of 0.02 in ln V), and the shape and atoms relaxed, in the same magnetic order, the pressure changes by +2.43 and −2.22 GPa, which is a bulk modulus of 116 GPa. Each 1% of volume changes a by 0.28% and c by 0.44%.", "The integral of the spin density's size, which is 0.30 μB per atom, changes by −1.85% when squeezed and by +1.94% when stretched, so d ln m/d ln V is 0.95. The net moment changes by −0.002 and +0.001 μB per formula unit."]}, "run_times": {"this_property": ["r²SCAN relaxation in a fixed cell, 7 runs (6 atoms, 726 k-points, spin-polarised): from 16 s (3 steps) to 24 s (4 steps) on 16 vCPUs (Intel Xeon), summing to 2.3 min."]}}